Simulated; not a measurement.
{"fragment": "Ru(CH2CHCH2)2(cod)", "formula": "RuC14H22", "covered_by": "O*, 12 in the cell, or 7.5 a nm²", "abbreviations": {"cod": "1,5-cyclooctadiene, C8H12"}, "face": "Ru(0001)", "about": "Part of a network of reactions for the thermal atomic layer deposition of Ru on itself. The slab was cut from the crystal at rev-vdW-DF2's lattice (a = 2.711, c = 4.276 Å), and is 6.4 Å thick, with its lowest 50% of atoms held. In rev-vdW-DF2's tests of this slab with Cl, CO and an adatom, a finer k-mesh than the energies' moved an energy of adsorption by up to 0.01 eV (0.5%), a wider cell (where the site was the same) by 0.01 eV (0.6%), and more held layers by 0.07 eV (3.3%), where the percentages are of those energies' mean size.", "method": "Plane-wave PAW DFT in our DFT code. rev-vdW-DF2 made the structures and vibrations, from starts that learned potentials proposed, and r²SCAN+rVV10, optB88-vdW and RPBE are single points on those structures. optB88-vdW is close kin to rev-vdW-DF2, so their agreement shows little. RPBE has no dispersion, so it binds large fragments too weakly, to the slab and to each other. A star marks what is adsorbed. Energies are electronic, with no zero-point energy unless they say so. PET-MAD ran with D3 dispersion. The slab is Ru100, with its lowest 50 atoms held, in a cell of 1.59 nm² by 27.5 Å, with a dipole correction. Its k-mesh is 2×2 shifted for structures and 3×3 shifted for energies, which are extrapolated from a Gaussian smearing of 0.2 eV. Each energy had a search for lower electronic states. rev-vdW-DF2's also tested for a magnet, and the other methods have spin only where it found one. In a bond or a structure the slab's atoms are marked (s) and the layer's (l), and z is from the slab's highest atom under the layer alone. Atoms count as bonded within 1.22 times the sum of their covalent radii plus 0.1 Å, and hollows of different stacking aren't told apart. Wavenumbers are with the slab held still, so by the reduced mass the stretch of a bond to one of its atoms is too low, by up to about half where that atom is much the lighter. The layer is held still too, so the stretch of a heavy atom's bond to one of its light atoms can be several times too low. The layer's copies are spectators, and whatever the equation names is added to them. Every structure has that same count, which stay whole on the slab but are arranged anew, and its energy is taken against the layer alone, as its own search arranged it, which needn't be the lowest way. What is added can squeeze the spectators into the rest of a small cell, which can cost more than on a wide face at this coverage. Only a metal atom that is added, bare or in a complex, may bond to spectators, and not if one of its ligands is their like. Any other bond to one counts as another species, and so as another step. Whether such a layer would form, or last at a process's temperature, isn't tested here.", "the_layer_alone_in_rev-vdW-DF2": {"copies_by_their_bonds": {"O to 3 Ru": 12}}, "known_errors": ["Against 9 binding energies of H, O and small molecules on Ru, Rh and Ir, derived from measurements, the mean absolute error was 0.33 eV (29% of the mean size) in rev-vdW-DF2, 0.49 (43%) in r²SCAN+rVV10, 0.33 (29%) in optB88-vdW and 0.29 (25%) in RPBE. In rev-vdW-DF2, all of them were too strong. RPBE's error is mostly that of NH₃ and two alkanes, which it binds too weakly or not at all. In rev-vdW-DF2, 7 differences between them of over 0.2 eV (0.61 on average) were 25% off, and 100% had the right sign. So rev-vdW-DF2 missed our pass mark (0.2 eV and 25%, with differences under 50% off and 85% right in sign). Trends between faces are barely tested. No measured case had a halogen, a precursor or a large ligand, or was on Mo or a compound.", "In all 26 whole reactions that were checked against tabulated enthalpies (of metal halides, carbonyls and RuO₄), all four methods put the way from the gaseous precursor to the film too far uphill, by a mean 1.6 to 1.9 eV a molecule (47% to 57% of the mean size). Their spread doesn't show this error, and how it's shared among the steps is unknown.", "That check is of clean faces. Among spectators only two values were checked, water's binding among O on Ru and CO's barrier to burning among O on Rh (with 0.44 of a layer, against the measured 0.5), and the mean absolute error was 0.18 eV (20% of the mean size) in rev-vdW-DF2, 0.33 (37%) in r²SCAN+rVV10, 0.18 (21%) in optB88-vdW and 0.27 (30%) in RPBE. These are too few for a pass.", "A lower arrangement may exist. A fragment that is no step's reactant has seldom had such a start.", "Of 161 random states and tops on covered faces, a search twice as long from another seed found one lower by over 0.1 eV for 29 (18%), by 1.12 eV at most, and only a higher one for 25. It found one for 1 of the 2 that had none.", "In 14 random cases with no spin in the narrower cells, VASP's r²SCAN+rVV10 gave the saddles' heights over their two ends within 0.008 eV of this program's on average (1.0% of their mean size), and 0.04 eV at worst."], "search": "The learned potential PET-MAD relaxed 56 starts, and then 32 changes to the lowest. The starts brought the free molecule down onto the layer or into a hole in it, or took its poses from the clean face, so a lower form may lie behind a barrier. Another learned potential relaxed the lowest again. DFT relaxed 5 of the proposed structures.", "reaction": "Ru(CH2CHCH2)2(cod)(g) → Ru(CH2CHCH2)2(cod)*", "its_energy_eV": {"covered": {"rev-vdW-DF2": -1.5, "r²SCAN+rVV10": -1.9, "optB88-vdW": -1.66, "RPBE": 0.31, "range": "2.21 eV, 165% of their mean size (0.40 eV without RPBE)", "signs": "differ, but only by RPBE's"}, "clean": {"rev-vdW-DF2": -1.47, "r²SCAN+rVV10": -1.88, "optB88-vdW": -1.45, "RPBE": 0.48}}, "rise_from_the_clean_face_eV": {"rev-vdW-DF2": -0.03, "r²SCAN+rVV10": -0.02, "optB88-vdW": -0.2, "RPBE": -0.18, "range": "0.18 eV, 167% of their mean size (0.18 eV without RPBE)", "signs": "too near zero to tell"}, "in_rev-vdW-DF2": {"bonded": "C to 1 Ru (×2)", "bonded_on_the_clean_face": "C to 2 Ru; H to 1 Ru; C to 1 Ru", "bonds_to_the_slab_Å": {"C2–Ru(s)": [2.33], "C7–Ru(s)": [2.52]}, "own_bonds_Å": {"Ru1–C2": 2.43, "Ru1–C5": 2.21, "C2–C5": 1.44, "Ru1–C7": 2.33, "C5–C7": 1.43, "Ru1–C10": 2.27, "Ru1–C13": 2.19, "C10–C13": 1.41, "Ru1–C15": 2.2, "C13–C15": 1.43, "Ru1–C18": 2.23, "Ru1–C20": 2.21, "C18–C20": 1.41, "C20–C22": 1.51, "C22–C25": 1.54, "Ru1–C28": 2.21, "C25–C28": 1.52, "Ru1–C30": 2.2, "C28–C30": 1.41, "C30–C32": 1.51, "C18–C35": 1.52, "C32–C35": 1.54}, "bader_charge_e": 0.37, "bader_charges_e": {"Ru1": 0.75, "C2": -0.23, "C5": -0.13, "C7": -0.22, "C10": -0.12, "C13": -0.07, "C15": -0.1, "C18": -0.13, "C20": -0.09, "C22": 0.06, "C25": 0.05, "C28": -0.1, "C30": -0.09, "C32": 0.05, "C35": 0.04}, "work_function_eV": {"the_layer_alone": 6.06, "with_it": 4.43}, "wavenumbers_cm-1": "27 34 40 61 71 75 128 136 174 187 195 207 212 242 249 259 274 301 310 317 333 364 378 387 403 441 475 481 505 555 571 682 686 732 774 780 782 792 794 806 814 825 831 860 866 880 891 914 926 939 946 965 974 983 992 1002 1006 1011 1052 1063 1085 1142 1149 1168 1181 1185 1203 1211 1222 1225 1240 1286 1289 1320 1323 1350 1358 1370 1399 1416 1427 1432 1438 1443 1461 1465 1465 1476 1497 2897 2909 2948 2957 2964 2964 2986 2993 3020 3024 3028 3030 3036 3040 3041 3043 3055 3104 3111 3115 3139 3142", "to_the_nearest_spectators_Å": ["H19–O(l) 2.17", "H6–O(l) 2.30", "H6–O(l) 2.42"], "structure_Å": "Ru1 0.00 0.00 4.33; C2 -1.24 0.18 2.25; H3 -1.45 -0.89 2.31; H4 -2.05 0.87 2.46; C5 0.10 0.69 2.23; H6 0.20 1.78 2.25; C7 1.30 -0.07 2.40; H8 2.25 0.44 2.54; H9 1.35 -1.16 2.27; C10 -0.37 2.19 4.79; H11 -0.90 2.19 5.74; H12 -0.81 2.82 4.01; C13 1.00 1.90 4.73; H14 1.58 2.27 3.87; C15 1.57 0.90 5.57; H16 2.60 0.58 5.36; H17 1.29 0.85 6.62; C18 -0.18 -2.20 4.05; H19 0.08 -2.45 3.02; C20 0.89 -1.93 4.92; H21 1.90 -1.97 4.49; C22 0.85 -2.14 6.41; H23 0.94 -3.22 6.64; H24 1.73 -1.66 6.86; C25 -0.43 -1.56 7.04; H26 -1.23 -2.32 7.08; H27 -0.23 -1.28 8.09; C28 -0.94 -0.33 6.30; H29 -0.88 0.60 6.87; C30 -1.93 -0.38 5.30; H31 -2.54 0.52 5.16; C32 -2.56 -1.65 4.78; H33 -3.31 -2.01 5.51; H34 -3.13 -1.42 3.86; C35 -1.53 -2.76 4.48; H36 -1.40 -3.42 5.35; H37 -1.92 -3.40 3.66; Ru(s) -1.31 0.23 -0.09; Ru(s) 1.33 0.25 -0.10; O(l) 0.18 -3.58 1.16; O(l) 1.49 3.33 1.14; O(l) -1.33 3.35 1.22"}, "doubts": ["Some of these results are doubtful; see the notes after them."], "notes_on_the_results": {"doubts": ["On PET-MAD 13 of 112 starts of Ru(CH2CHCH2)2(cod)* on the clean face broke up, so it may split as it lands. Its state is only the lowest that stayed whole."]}, "run_times": ["a search for a fragment's layers with the learned potential PET-MAD (137 atoms): 3,325 s on 16 vCPUs (AMD EPYC).", "anneals by molecular dynamics, and relaxations with a learned potential, and not DFT (112 atoms): 113 s on one shared H100.", "relaxations with a learned potential, and not DFT, 2 runs (112 to 149 atoms): 1 to 2 s each on one shared H100.", "rev-vdW-DF2 relaxation of a slab in our DFT code, 9 runs (112 to 149 atoms): 83 to 2,133 s each on 16 vCPUs (AMD EPYC, Intel Xeon).", "rev-vdW-DF2 single point on a slab in our DFT code, with a search for lower electronic states, 4 runs (112 to 149 atoms): 66 to 1,189 s each on 16 vCPUs (AMD EPYC).", "a search for a fragment's poses with the learned potential PET-MAD (137 atoms): 1,658 s on 16 vCPUs (Intel Xeon).", "a search for a fragment's poses among spectators with the learned potential PET-MAD (149 atoms): 546 s on 16 vCPUs (Intel Xeon).", "r²SCAN+rVV10 single point on a slab in our DFT code, with a search for lower electronic states, 2 runs (112 to 149 atoms): 406 to 411 s each on 16 vCPUs (AMD EPYC).", "optB88-vdW single point on a slab in our DFT code, with a search for lower electronic states, 2 runs (112 to 149 atoms): 93 to 497 s each on 16 vCPUs (AMD EPYC, Intel Xeon).", "RPBE single point on a slab in our DFT code, with a search for lower electronic states, 2 runs (112 to 149 atoms): 111 to 399 s each on 16 vCPUs (AMD EPYC, Intel Xeon).", "a run of our DFT code that needed more memory (149 atoms): 477 s on 16 vCPUs (Intel Xeon).", "rev-vdW-DF2 single point on a slab in our DFT code, with a search for lower electronic states (149 atoms): 464 s on 32 vCPUs (AMD EPYC).", "rev-vdW-DF2 force constants of an adsorbate by finite differences in our DFT code, 7 runs (149 atoms): 1,239 to 2,369 s each on 16 vCPUs (AMD EPYC, Intel Xeon)."]}